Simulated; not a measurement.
{"formula": "Hf2Au", "space_group": "I4/mmm", "property": "relaxed structure and ground state", "method": {"name": "vdW-DF2", "program": "VASP 6.6.1", "in_general": "The crystal is relaxed with density functional theory in VASP, a plane-wave PAW code, using vdW-DF2, a nonlocal van der Waals functional, with spin. DFT starts from a learned potential's guess (PET-MAD or PET-OMat) where that lies near the starting structure, and from the starting structure too where the guess goes far. A few collinear magnetic orders are tried wherever a moment survives, and the relaxation keeps the starting symmetry unless such an order lowers it. All this is at 0 K, for perfectly ordered crystals, without zero-point energy, spin–orbit coupling or a Hubbard U. VASP gives the energies, forces and stresses, and our own optimiser moves the atoms and the cell, with the stress corrected for the finite cutoff."}, "structure": {"cell": {"a": 3.315, "c": 11.982}, "sites": [["Hf", "4e", 0, 0, 0.3355], ["Au", "2a", 0, 0, 0]], "relaxed_in": "vdW-DF2", "starting_structure": "a measured one from the Crystallography Open Database", "before_relaxation": {"space_group": "I4/mmm", "cell": {"a": 3.231, "c": 11.606}, "sites": [["Hf", "4e", 0, 0, 0.34], ["Au", "2a", 0, 0, 0]]}}, "values": {"volume_Å3_per_atom": 21.94, "density_g_per_cm3": 13.98, "formation_energy_eV_per_atom": -0.416, "band_gap_eV": 0.0, "magnetic_order": "none"}, "measured": ["Measured at an unlisted temperature: a = 3.231 Å and c = 11.606 Å (Transactions of the Metallurgical Society of AIME 224, 195, 1962; COD 1510176). The relaxed volume is 8.7% larger. In the measured cell, the relaxed fractional coordinates put every atom within 0.06 Å of its measured place."], "notes_on_the_results": {"notes": ["Relaxed Hf₂Au: space group I4/mmm, 3 atoms in the primitive cell, 21.94 Å³ per atom, 13.98 g/cm³", "Neighbours: Hf has 4 Au at 3.06 Å and 8 Hf (4 at 3.11 and 4 at 3.31 Å) [cuboctahedron]. Au has 8 Hf at 3.06 Å and 4 Au at 3.31 Å [cuboctahedron].", "Formation energy: −0.416 eV per atom, from hcp Hf (space group P6_3/mmc) and fcc Au (space group Fm-3m).", "Magnetism: no moments. No lower state came from starting with parallel spins.", "Band gap (vdW-DF2): none, so it is a metal. The density of states at the Fermi level, averaged over about 0.1 eV, is 0.41 per eV per atom."]}, "run_times": {"this_calculation": ["VASP, vdW-DF2 single point, 3 runs (3 atoms, light settings): from 20 s (400 k-points) to 39 s (64 k-points, spin-polarised) on 16 vCPUs, summing to 91 s.", "The learned potential PET-OMat, finite-difference Hessian to precondition DFT's relaxation, 2 runs (3 atoms): 11 s each on 4 vCPUs (Intel Xeon).", "VASP, vdW-DF2 relaxation, 2 runs (3 atoms): 1.9 min (400 k-points, 4 steps) and 2.1 min (1,728 k-points, 3 steps) on 16 vCPUs.", "VASP, vdW-DF2 single point with band energies (3 atoms, 800 k-points, bands at 172 k-points): 51 s on 16 vCPUs (Intel Xeon).", "Together these used 1.7 vCPU-hours."]}}